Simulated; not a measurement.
{"formula": "Ta4MoC4", "space_group": "I4/m", "property": "optical response and colour of a metal", "method": {"name": "r²SCAN", "program": "dft", "known_error": "In our tests on 21 metals, its reflectance near 633 nm missed the measured one by 4 percentage points in the median, but by 19 to 28 in copper, TiN and AuAl₂, and in an earlier test by 38 in VN."}, "notes": ["The spectrum is that of independent particles, without local fields or spin–orbit coupling. The free electrons' damping isn't calculated, but taken as 0.1 eV. The transitions between bands are smeared by 0.1 eV, and their lifetimes, which would smooth peaks and dips, are left out.", "A reflectance is a flat surface's at normal incidence, and the colour is that of its mirror reflection in daylight. They and ε are means over polarisations. The film is free-standing and has that mean ε, and the sunlight is AM1.5G. The sphere is far smaller than the wavelength, and a value for a range is a mean over photon energy.", "The lowest plasmon is taken as the first energy at which ε₁ rises through zero with an ε₂ under 2, or under 5 if that zero is sharp. The strongest peak of energy loss can lie far higher. Over 8 eV ε₁ often grazes zero, so the plasmon can be many eV wide, and another zero could have counted. Its energy hasn't been tested against measurement."], "structure": {"cell": {"a": 6.94, "c": 4.446}, "sites": [["Ta", "8h", 0.1938, 0.3929, 0], ["Mo", "2a", 0, 0, 0], ["C", "8h", 0.0986, 0.6996, 0]], "relaxed_in": "r²SCAN", "starting_structure": "a calculated one from the Alexandria database"}, "values": {"unscreened_plasma_energy_of_free_electrons_eV": 4.02, "least_unscreened_plasma_energy_over_polarisations_eV": 3.37, "polarisation_of_plasmon_and_onset": "across c", "lowest_plasmon_eV": 23.78, "interband_onset_eV": null, "reflectance_percent": {"450 nm": 50, "550 nm": 53, "633 nm": 55, "650 nm": 55}, "permittivity_at_633_nm": {"ε1": 3.4, "ε2": 23}, "interband_ε2": {"0.5 eV": 62, "0.75 eV": 54, "1 eV": 37, "1.25 eV": 27, "1.5 eV": 28, "2 eV": 23, "3 eV": 15, "5 eV": 11}, "colour_CIELAB": {"L*": 78, "a*": 0, "b*": 3, "C*": 3}, "sunlight_absorbed_by_an_opaque_piece_percent": 43, "daylight_through_a_10_nm_film_percent": 21, "width_of_hyperbolic_range_eV": 0.0, "absorption_of_a_small_sphere_in_water_um2_per_um3": {"400 to 700 nm": 13, "700 to 1350 nm": 4.3}, "mean_interband_ε2_from_800_to_2500_nm": 40}, "ground_state": {"method": "r²SCAN", "program": "dft", "energy_above_hull_meV_per_atom": 0, "magnetic_order": "none"}, "notes_on_the_results": {"notes": ["The free electrons' plasma energy is 4.02 eV (4.3 across c and 3.4 along c). The plasmon is given for light polarised across c, where the crystal conducts best. That polarisation's ε₁ first rises through zero at 2.17 eV, but with an ε₂ of 20 that is too damped to count as a plasmon. The lowest zero that is sharp, or has little loss, is the plasmon at 23.78 eV.", "For light polarised across c, the ε₂ of the transitions between bands is already over 1 at 0.3 eV, the lowest energy that is looked at, so no onset is given. A clear window, in which it stays under 1 just above the plasmon, is looked for only where the plasmon lies under 5 eV.", "At 633 nm, by axis, ε is −1.3 + 23i across c and 13 + 22i along c. Depending on the polarisation, it reflects 57% across c and 51% along c, a contrast of 6 points.", "The absorption of a small sphere of it in water has no strong, clear peak between 0.5 and 5 eV, but rises to 44 μm² per μm³ by 5 eV. The sphere's plasmon needs ε₁ near −3.5 and a small ε₂.", "From 0.66 eV to 2.16 eV, ε₁ is negative for one polarisation and positive for another, and that is the widest of several such stretches. But to count as hyperbolic it has to be larger in size than ε₂ in both, and no such range is 0.05 eV wide. Within that stretch it comes nearest at 1.04 eV, where ε is −14 + 44i across c and 11 + 20i along c."]}, "run_times": {"this_property": ["r²SCAN single point with independent-particle optics (9 atoms, 640 k-points, 60 empty bands): 12 min on 4 vCPUs (AMD EPYC)."]}}